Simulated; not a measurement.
{"formula": "CuAlGeTe4", "space_group": "I-4", "property": "band gap under pressure", "method": {"name": "r²SCAN+rVV10, from cells of slightly less and more volume with the shape and atoms relaxed, at 0 K", "program": "dft", "known_error": "In our tests of r²SCAN on nine mostly stiff crystals without moments, the gap's dE/d ln V was on average 1.0 eV from the measured one and its dE/dP 7 meV per GPa, though a soft crystal's error per GPa can be many times that."}, "notes": ["The remaining notes are on the crystal's structure and ground state.", "r²SCAN+rVV10 puts Cu's and Ag's filled d levels too high, so such a compound's gap is typically 0.6 to 1.1 eV too narrow, and can close.", "With spin–orbit coupling a gap in r²SCAN+rVV10 is usually too narrow, so it needn't be nearer the real one than the gap without."], "caution": "Some of these results are doubtful; see the notes after them.", "structure": {"cell": {"a": 5.917, "c": 11.634}, "sites": [["Cu", "2a", 0, 0, 0], ["Al", "2c", 0, 0.5, 0.25], ["Ge", "2b", 0, 0, 0.5], ["Te", "8g", 0.2287, 0.2659, 0.8679]], "relaxed_in": "r²SCAN+rVV10", "starting_structure": "a calculated one, made by putting other elements into a structure from the Materials Project or the Crystallography Open Database and relaxing it with the learned potential PET-OMat"}, "values": {"gap_slope_with_pressure_meV_per_GPa": -65.5, "gap_slope_with_log_volume_eV": 2.58, "least_direct_gap_slope_with_log_volume_eV": -1.13, "hydrostatic_bulk_modulus_GPa": 39.4}, "ground_state": {"method": "r²SCAN+rVV10", "program": "dft", "energy_above_hull_meV_per_atom": 0, "band_gap_eV": 0.34, "band_gap_with_spin_orbit_eV": 0.14, "magnetic_order": "none"}, "notes_on_the_results": {"notes": ["With 1% less and more volume (steps of 0.01 in ln V), and the shape and atoms relaxed, the pressure changes by +0.40 and −0.38 GPa, which is a bulk modulus of 39.4 GPa. Each 1% of volume changes a by 0.32% and c by 0.37%.", "The r²SCAN+rVV10 gap changes by −26 meV when squeezed and by +25 meV when stretched, so dE/d ln V is 2.58 eV and dE/dP is −65.5 meV per GPa.", "The least direct gap changes by +11 meV when squeezed and by −12 meV when stretched, so its dE/d ln V is −1.13 eV and its dE/dP is 28.7 meV per GPa.", "Spin–orbit coupling more than halves the gap in r²SCAN+rVV10, so these values, which leave it out, may be far off."]}, "run_times": {"this_property": ["r²SCAN+rVV10 relaxation in a fixed cell, 7 runs (7 atoms, 200 k-points): from 6 s (1 step) to 16 s (4 steps) on 16 vCPUs (AMD EPYC), summing to 67 s.", "r²SCAN+rVV10 single point with band energies, 3 runs (7 atoms, 128 k-points, bands at 44 k-points): 27 to 29 s each on 4 vCPUs (AMD EPYC), summing to 83 s.", "Together these used 23 vCPU-minutes."]}}